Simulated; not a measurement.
{"formula": "Ba3Fe2Ge4O14", "space_group": "C2", "property": "infrared spectrum", "method": {"name": "r²SCAN+U (U = 2.5 eV on Fe), from the harmonic vibrations at Γ and the Born charges, with those charges from Berry phases, and with the electronic permittivity in HSE06", "program": "dft", "known_error": "In our tests of r²SCAN on 200 measured infrared and Raman lines of 41 crystals, half of the frequencies were within 1.6% and nine in ten within 7%, soft ones worst, but no intensity was compared with a measurement; none of those tests was on a magnet."}, "notes": ["In our tests HSE06's electronic permittivity was 5% below the measured one in MnO, and 7 to 25% below PBEsol+U's in four oxides.", "By symmetry, the optical modes are 32A + 34B, seen in both Raman and infrared spectra.", "Only a few kinds of bond are examined in naming a mode's motion, so it may also stretch others.", "The lines are at their harmonic, transverse frequencies. Stability away from Γ wasn't calculated. Intensities are areas, averaged over directions and for a mole of the formula as it's written. A relative one has the largest as 100. Brackets give the direction of the field that is absorbed. Only the main shares of the kinetic energy are given.", "The remaining notes are on the crystal's structure and ground state.", "In our tests on oxides, the gap in r²SCAN with a U missed measured ones by 0.5 eV on average, and was about as often too wide as too narrow.", "r²SCAN+U can choose the wrong magnetic order, or give one to a crystal that really has none."], "values": {"infrared_active_lines": 66, "strongest_line_cm-1": 616, "its_intensity_km_per_mol": 1957, "total_intensity_km_per_mol": 15751, "highest_polar_longitudinal_frequency_cm-1": 857, "lines": [{"frequency_cm-1": 71, "symmetry": "B (⊥ b)", "relative_intensity": 10, "raman_active": true, "kinetic_energy": "O 61%, Ba 15%"}, {"frequency_cm-1": 77, "symmetry": "B (⊥ b)", "relative_intensity": 0, "raman_active": true, "kinetic_energy": "O 42%, Ba 40%, Ge 15%"}, {"frequency_cm-1": 78, "symmetry": "A (∥ b)", "relative_intensity": 4, "raman_active": true, "kinetic_energy": "Ba 40%, O 33%, Ge 21%"}, {"frequency_cm-1": 90, "symmetry": "B (⊥ b)", "relative_intensity": 0, "raman_active": true, "kinetic_energy": "Ba 41%, O 27%, Fe 19%"}, {"frequency_cm-1": 92, "symmetry": "A (∥ b)", "relative_intensity": 0, "raman_active": true, "kinetic_energy": "Ba 66%, Ge 18%"}, {"frequency_cm-1": 96, "symmetry": "B (⊥ b)", "relative_intensity": 3, "raman_active": true, "kinetic_energy": "Ba 61%, O 23%"}, {"frequency_cm-1": 96, "symmetry": "A (∥ b)", "relative_intensity": 0, "raman_active": true, "kinetic_energy": "Ba 94%"}, {"frequency_cm-1": 102, "symmetry": "B (⊥ b)", "relative_intensity": 0, "raman_active": true, "kinetic_energy": "Ba 62%, Fe 18%"}, {"frequency_cm-1": 104, "symmetry": "A (∥ b)", "relative_intensity": 0, "raman_active": true, "kinetic_energy": "Ba 74%"}, {"frequency_cm-1": 116, "symmetry": "A (∥ b)", "relative_intensity": 2, "raman_active": true, "kinetic_energy": "Ba 41%, Ge 21%, Fe 20%"}, {"frequency_cm-1": 117, "symmetry": "B (⊥ b)", "relative_intensity": 6, "raman_active": true, "kinetic_energy": "Ba 41%, Ge 35%, O 21%"}, {"frequency_cm-1": 129, "symmetry": "B (⊥ b)", "relative_intensity": 0, "raman_active": true, "kinetic_energy": "Ba 87%"}, {"frequency_cm-1": 143, "symmetry": "B (⊥ b)", "relative_intensity": 3, "raman_active": true, "kinetic_energy": "O 43%, Fe 27%, Ge 17%"}, {"frequency_cm-1": 144, "symmetry": "A (∥ b)", "relative_intensity": 8, "raman_active": true, "kinetic_energy": "O 51%, Fe 23%, Ge 23%"}, {"frequency_cm-1": 155, "symmetry": "A (∥ b)", "relative_intensity": 0, "raman_active": true, "kinetic_energy": "Ge 61%, O 36%"}, {"frequency_cm-1": 160, "symmetry": "A (∥ b)", "relative_intensity": 3, "raman_active": true, "kinetic_energy": "Ge 46%, O 36%, Ba 17%"}, {"frequency_cm-1": 171, "symmetry": "B (⊥ b)", "relative_intensity": 4, "raman_active": true, "kinetic_energy": "O 40%, Ge 27%, Fe 24%"}, {"frequency_cm-1": 176, "symmetry": "B (⊥ b)", "relative_intensity": 4, "raman_active": true, "kinetic_energy": "O 48%, Ge 20%, Fe 16%"}, {"frequency_cm-1": 177, "symmetry": "A (∥ b)", "relative_intensity": 0, "raman_active": true, "kinetic_energy": "O 43%, Ge 34%, Fe 17%"}, {"frequency_cm-1": 189, "symmetry": "B (⊥ b)", "relative_intensity": 16, "raman_active": true, "kinetic_energy": "Ge 39%, O 38%"}, {"frequency_cm-1": 198, "symmetry": "A (∥ b)", "relative_intensity": 7, "raman_active": true, "kinetic_energy": "O 52%, Ge 34%"}, {"frequency_cm-1": 201, "symmetry": "B (⊥ b)", "relative_intensity": 8, "raman_active": true, "kinetic_energy": "O 59%, Ge 26%"}, {"frequency_cm-1": 218, "symmetry": "A (∥ b)", "relative_intensity": 8, "raman_active": true, "kinetic_energy": "O 68%, Ge 16%"}, {"frequency_cm-1": 231, "symmetry": "B (⊥ b)", "relative_intensity": 3, "raman_active": true, "kinetic_energy": "O 50%, Ge 35%"}, {"frequency_cm-1": 235, "symmetry": "A (∥ b)", "relative_intensity": 3, "raman_active": true, "kinetic_energy": "O 80%, Ge 17%"}, {"frequency_cm-1": 243, "symmetry": "B (⊥ b)", "relative_intensity": 2, "raman_active": true, "kinetic_energy": "O 48%, Fe 30%, Ge 19%"}, {"frequency_cm-1": 246, "symmetry": "A (∥ b)", "relative_intensity": 2, "raman_active": true, "kinetic_energy": "O 82%"}, {"frequency_cm-1": 248, "symmetry": "B (⊥ b)", "relative_intensity": 11, "raman_active": true, "kinetic_energy": "O 47%, Fe 27%, Ge 26%"}, {"frequency_cm-1": 258, "symmetry": "A (∥ b)", "relative_intensity": 1, "raman_active": true, "kinetic_energy": "O 73%, Ge 23%"}, {"frequency_cm-1": 261, "symmetry": "B (⊥ b)", "relative_intensity": 3, "raman_active": true, "kinetic_energy": "O 61%, Fe 24%"}, {"frequency_cm-1": 268, "symmetry": "B (⊥ b)", "relative_intensity": 26, "raman_active": true, "kinetic_energy": "O 60%, Ge 22%, Fe 16%"}, {"frequency_cm-1": 284, "symmetry": "A (∥ b)", "relative_intensity": 14, "raman_active": true, "kinetic_energy": "O 50%, Fe 44%"}, {"frequency_cm-1": 286, "symmetry": "B (⊥ b)", "relative_intensity": 15, "raman_active": true, "kinetic_energy": "O 52%, Fe 38%"}, {"frequency_cm-1": 294, "symmetry": "A (∥ b)", "relative_intensity": 1, "raman_active": true, "kinetic_energy": "O 78%, Ge 19%"}, {"frequency_cm-1": 300, "symmetry": "B (⊥ b)", "relative_intensity": 7, "raman_active": true, "kinetic_energy": "O 69%, Fe 18%"}, {"frequency_cm-1": 310, "symmetry": "B (⊥ b)", "relative_intensity": 44, "raman_active": true, "kinetic_energy": "O 87%"}, {"frequency_cm-1": 314, "symmetry": "A (∥ b)", "relative_intensity": 27, "raman_active": true, "kinetic_energy": "O 73%, Ge 21%"}, {"frequency_cm-1": 333, "symmetry": "A (∥ b)", "relative_intensity": 3, "raman_active": true, "kinetic_energy": "O 83%"}, {"frequency_cm-1": 336, "symmetry": "A (∥ b)", "relative_intensity": 36, "raman_active": true, "kinetic_energy": "O 79%, Ge 17%"}, {"frequency_cm-1": 351, "symmetry": "B (⊥ b)", "relative_intensity": 20, "raman_active": true, "kinetic_energy": "O 83%"}, {"frequency_cm-1": 369, "symmetry": "B (⊥ b)", "relative_intensity": 4, "raman_active": true, "kinetic_energy": "O 71%, Ge 26%"}, {"frequency_cm-1": 387, "symmetry": "A (∥ b)", "relative_intensity": 12, "raman_active": true, "kinetic_energy": "O 79%, Ge 16%"}, {"frequency_cm-1": 405, "symmetry": "A (∥ b)", "relative_intensity": 11, "raman_active": true, "kinetic_energy": "O 83%"}, {"frequency_cm-1": 417, "symmetry": "B (⊥ b)", "relative_intensity": 9, "raman_active": true, "kinetic_energy": "O 79%"}, {"frequency_cm-1": 430, "symmetry": "B (⊥ b)", "relative_intensity": 0, "raman_active": true, "kinetic_energy": "O 85%"}, {"frequency_cm-1": 455, "symmetry": "B (⊥ b)", "relative_intensity": 19, "raman_active": true, "kinetic_energy": "O 87%"}, {"frequency_cm-1": 463, "symmetry": "A (∥ b)", "relative_intensity": 1, "raman_active": true, "kinetic_energy": "O 79%"}, {"frequency_cm-1": 488, "symmetry": "B (⊥ b)", "relative_intensity": 12, "raman_active": true, "kinetic_energy": "O 81%, Ge 17%"}, {"frequency_cm-1": 490, "symmetry": "A (∥ b)", "relative_intensity": 0, "raman_active": true, "kinetic_energy": "O 85%"}, {"frequency_cm-1": 495, "symmetry": "A (∥ b)", "relative_intensity": 0, "raman_active": true, "kinetic_energy": "O 86%"}, {"frequency_cm-1": 505, "symmetry": "A (∥ b)", "relative_intensity": 1, "raman_active": true, "kinetic_energy": "O 81%, Ge 18%"}, {"frequency_cm-1": 520, "symmetry": "B (⊥ b)", "relative_intensity": 22, "raman_active": true, "kinetic_energy": "O 76%, Ge 22%"}, {"frequency_cm-1": 616, "symmetry": "B (⊥ b)", "relative_intensity": 100, "raman_active": true, "kinetic_energy": "O 74%, Fe 25%"}, {"frequency_cm-1": 644, "symmetry": "A (∥ b)", "relative_intensity": 29, "raman_active": true, "kinetic_energy": "O 94%"}, {"frequency_cm-1": 704, "symmetry": "B (⊥ b)", "relative_intensity": 46, "raman_active": true, "kinetic_energy": "O 90%", "motion": "stretches Ge–O"}, {"frequency_cm-1": 709, "symmetry": "A (∥ b)", "relative_intensity": 54, "raman_active": true, "kinetic_energy": "O 91%", "motion": "stretches Ge–O"}, {"frequency_cm-1": 719, "symmetry": "B (⊥ b)", "relative_intensity": 54, "raman_active": true, "kinetic_energy": "O 87%", "motion": "stretches Ge–O"}, {"frequency_cm-1": 747, "symmetry": "A (∥ b)", "relative_intensity": 21, "raman_active": true, "kinetic_energy": "O 91%", "motion": "stretches Ge–O"}, {"frequency_cm-1": 777, "symmetry": "B (⊥ b)", "relative_intensity": 45, "raman_active": true, "kinetic_energy": "O 78%, Ge 22%", "motion": "stretches Ge–O"}, {"frequency_cm-1": 789, "symmetry": "A (∥ b)", "relative_intensity": 10, "raman_active": true, "kinetic_energy": "O 84%, Ge 16%", "motion": "stretches Ge–O"}, {"frequency_cm-1": 797, "symmetry": "A (∥ b)", "relative_intensity": 0, "raman_active": true, "kinetic_energy": "O 86%", "motion": "stretches Ge–O"}, {"frequency_cm-1": 798, "symmetry": "B (⊥ b)", "relative_intensity": 35, "raman_active": true, "kinetic_energy": "O 81%, Ge 19%", "motion": "stretches Ge–O"}, {"frequency_cm-1": 806, "symmetry": "B (⊥ b)", "relative_intensity": 3, "raman_active": true, "kinetic_energy": "O 95%", "motion": "stretches Ge–O"}, {"frequency_cm-1": 807, "symmetry": "A (∥ b)", "relative_intensity": 0, "raman_active": true, "kinetic_energy": "O 86%", "motion": "stretches Ge–O"}, {"frequency_cm-1": 813, "symmetry": "B (⊥ b)", "relative_intensity": 7, "raman_active": true, "kinetic_energy": "O 97%", "motion": "stretches Ge–O"}, {"frequency_cm-1": 829, "symmetry": "A (∥ b)", "relative_intensity": 0, "raman_active": true, "kinetic_energy": "O 95%", "motion": "stretches Ge–O"}]}, "structure": {"cell": {"a": 14.935, "b": 8.477, "c": 5.266, "beta": 90.91}, "sites": [["Ba", "2a", 0, 0, 0], ["Ba", "4c", 0.2066, 0.6417, 0.9925], ["Fe", "2a", 0, 0.4354, 0], ["Fe", "2b", 0, 0.6655, 0.5], ["Ge", "4c", 0.1238, 0.3109, 0.4878], ["Ge", "4c", 0.168, 0.9341, 0.5091], ["O", "4c", 0.055, 0.259, 0.2347], ["O", "4c", 0.0588, 0.5869, 0.2225], ["O", "4c", 0.0866, 0.8173, 0.6517], ["O", "4c", 0.1047, 0.438, 0.737], ["O", "4c", 0.1547, 0.1263, 0.6435], ["O", "4c", 0.1701, 0.9327, 0.1854], ["O", "4c", 0.2286, 0.3714, 0.345]], "relaxed_in": "r²SCAN+U (U = 2.5 eV on Fe)", "starting_structure": "a calculated one from the Materials Project"}, "ground_state": {"method": "r²SCAN+U", "program": "dft", "energy_above_hull_meV_per_atom": 4, "magnetic_order": "ferrimagnetic"}, "notes_on_the_results": {"notes": ["The Born charges, as means over directions and each element's atoms, are 2.75 for Ba, 3.47 for Fe, 3.40 for Ge and −2.06 for O. A line's dipole needn't follow from the mean Born charges, since their principal values run from 2.79 to 4.99 for Fe and from −3.46 to −1.31 for O."]}, "run_times": {"this_property": ["r²SCAN+U finite-difference Γ-point phonons with their ground state (23 atoms, 48 k-points, spin-polarised): 13 min on 16 vCPUs (AMD EPYC).", "r²SCAN+U single point with Berry-phase polarisation, 70 runs (23 atoms, 96 k-points, spin-polarised): 22 to 59 s each on 16 vCPUs, summing to 40 min.", "HSE06 single point (23 atoms, 18 k-points, spin-polarised): 50 s on 16 vCPUs (AMD EPYC).", "HSE06 DFPT permittivity and Born charges with their ground state (23 atoms, 18 k-points, further k-points of its own for the field's response, spin-polarised): 8.8 min on 32 vCPUs (Intel Xeon).", "Together these used 19 vCPU-hours."]}}